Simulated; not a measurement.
{"formula": "C3H6Cl4N3O2P3", "space_group": "Cmc2_1", "property": "electric field gradients and quadrupole couplings", "method": {"name": "r²SCAN+rVV10", "program": "dft", "known_error": "In our tests on 74 crystals, 83 quadrupole couplings of various elements lay typically 10% from the measured ones, and within 25% four times in five, though small ones can be far off."}, "notes": ["The gradients are for atoms at rest. Vzz is the tensor's principal value of largest size. A coupling is the size of eQVzz/h, for the isotope's tabulated quadrupole moment Q (Stone, IAEA, INDC(NDS)-0833, 2021). A site's number counts its element's sites in the structure's order.", "Our tests had no ²H, and no ¹⁴N in a molecule. Where water or a CH₃, NH₃ or NH₄ group turns, a measured coupling is an average, and can be far smaller.", "The remaining notes are on the crystal's structure and ground state.", "In a crystal of molecules, the gap in r²SCAN+rVV10 was typically 35 to 45% narrower than by G₀W₀ in our tests."], "caution": "Some of these results are doubtful; see the notes after them.", "structure": {"cell": {"a": 10.183, "b": 13.25, "c": 8.846}, "sites": [["C", "4a", 0, 0.0943, 0], ["C", "8b", 0.1216, 0.0352, 0.0413], ["H", "4a", 0, 0.1115, 0.8793], ["H", "4a", 0, 0.1651, 0.063], ["H", "8b", 0.1257, 0.0187, 0.1624], ["H", "8b", 0.2121, 0.0726, 0.0078], ["P", "4a", 0, 0.1326, 0.4737], ["P", "4a", 0, 0.3031, 0.6578], ["P", "4a", 0, 0.3243, 0.3476], ["O", "8b", 0.1227, 0.0608, 0.4587], ["N", "4a", 0, 0.1854, 0.6361], ["N", "4a", 0, 0.2059, 0.332], ["N", "4a", 0, 0.3731, 0.5113], ["Cl", "8b", 0.1516, 0.3437, 0.79], ["Cl", "8b", 0.1519, 0.3799, 0.2281]], "relaxed_in": "r²SCAN+rVV10", "starting_structure": "a measured one from the Crystallography Open Database"}, "values": {"sites": {"C1": {"Vzz_1e21_V_per_m2": -0.93, "asymmetry": 0.65}, "C2": {"Vzz_1e21_V_per_m2": 5.43, "asymmetry": 0.13}, "H1": {"Vzz_1e21_V_per_m2": 2.62, "asymmetry": 0.02, "isotope": "2H", "quadrupole_coupling_size_MHz": 0.181, "highest_NQR_line_MHz": 0.137}, "H2": {"Vzz_1e21_V_per_m2": 2.74, "asymmetry": 0.04, "isotope": "2H", "quadrupole_coupling_size_MHz": 0.19, "highest_NQR_line_MHz": 0.144}, "H3": {"Vzz_1e21_V_per_m2": 2.61, "asymmetry": 0.07, "isotope": "2H", "quadrupole_coupling_size_MHz": 0.181, "highest_NQR_line_MHz": 0.138}, "H4": {"Vzz_1e21_V_per_m2": 2.73, "asymmetry": 0.08, "isotope": "2H", "quadrupole_coupling_size_MHz": 0.189, "highest_NQR_line_MHz": 0.145}, "P1": {"Vzz_1e21_V_per_m2": 3.84, "asymmetry": 0.23}, "P2": {"Vzz_1e21_V_per_m2": -4.89, "asymmetry": 0.94}, "P3": {"Vzz_1e21_V_per_m2": -5.27, "asymmetry": 0.93}, "O": {"Vzz_1e21_V_per_m2": 15.2, "asymmetry": 0.75, "isotope": "17O", "quadrupole_coupling_size_MHz": 9.4, "highest_NQR_line_MHz": 2.59}, "N1": {"Vzz_1e21_V_per_m2": 5.72, "asymmetry": 0.26, "isotope": "14N", "quadrupole_coupling_size_MHz": 2.83, "highest_NQR_line_MHz": 2.3}, "N2": {"Vzz_1e21_V_per_m2": 5.69, "asymmetry": 0.16, "isotope": "14N", "quadrupole_coupling_size_MHz": 2.81, "highest_NQR_line_MHz": 2.22}, "N3": {"Vzz_1e21_V_per_m2": 5.91, "asymmetry": 0.16, "isotope": "14N", "quadrupole_coupling_size_MHz": 2.92, "highest_NQR_line_MHz": 2.31}, "Cl1": {"Vzz_1e21_V_per_m2": 28.3, "asymmetry": 0.04, "Vzz_axis": "towards a neighbouring P", "isotope": "35Cl", "quadrupole_coupling_size_MHz": 56.0, "highest_NQR_line_MHz": 28.0}, "Cl2": {"Vzz_1e21_V_per_m2": 28.5, "asymmetry": 0.04, "Vzz_axis": "towards a neighbouring P", "isotope": "35Cl", "quadrupole_coupling_size_MHz": 56.4, "highest_NQR_line_MHz": 28.2}}}, "ground_state": {"method": "r²SCAN+rVV10", "program": "dft", "energy_above_hull_meV_per_atom": 179, "magnetic_order": "none"}, "notes_on_the_results": {"notes": ["By Löwdin's projections, Cl1's p orbital along the axis of Vzz holds 1.42 electrons, and the two across it 1.92 each on average; Cl2's p orbital along the axis of Vzz holds 1.42 electrons, and the two across it 1.92 each on average. These counts move charge from anions to cations, so they compare only between sites with like neighbours, and to about 0.03 electron. In our tests such counts followed large changes of a gradient, but not always those of about 10%.", "Where the asymmetry is near 1, Vzz's sign and axis say little.", "The remaining notes are on the crystal's structure and ground state.", "Its volume ends 6% smaller than in the measured structure from which it began. The calculation leaves out thermal and zero-point expansion."]}, "run_times": {"this_property": ["r²SCAN+rVV10 single point with electric field gradients (42 atoms, 72 k-points): 25 s on 16 vCPUs (AMD EPYC).", "r²SCAN+rVV10 single point (42 atoms, 72 k-points): 34 s on 16 vCPUs (AMD EPYC).", "Together these used 16 vCPU-minutes."]}}